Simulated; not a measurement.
{"formula": "TmOI", "space_group": "P4/nmm", "property": "point defect", "of": {"defect": "F on O's site"}, "method": {"name": "HSE06 supercell at one k-point, with the atoms held where r²SCAN+rVV10 left them after a search in PBEsol, and corrected for its size", "program": "VASP 6.6.1, with our DFT code for the band gap and the permittivities, and pydefect 0.10.1 for the correction"}, "notes": ["Charges from +1 to −1 were calculated, in a supercell of 48 atoms whose images lie 10.9 Å apart. There, at one mean-value k-point, away from Γ, VASP relaxed nine defect structures with PBEsol, and then, with r²SCAN+rVV10, the best at each charge that the defect held. A relaxation stops, often at its first step in the second functional, once it is predicted to gain under 4 meV more in the first or 8 meV in the second, and that gain is counted. One that runs out of steps may have up to 50 meV left. The size correction (after Kumagai and Oba) uses a static permittivity of 5.8 to 15.6 by axis.", "Only the nearest neighbours are listed, so longer bonds may be left out.", "The remaining notes are on the crystal's structure and ground state.", "Tm is calculated as trivalent, with its 4f electrons held in the core, so their moment and levels are left out. Its PAW file is pslibrary's, regenerated with an added f projector that was set by agreement with VASP.", "Tm's empty 4f level may really lie below the conduction band, and narrow the gap.", "The gap in r²SCAN+rVV10 is usually too narrow, unless a real 4f level lies inside it.", "With spin–orbit coupling a gap in r²SCAN+rVV10 is usually too narrow, so it needn't be nearer the real one than the gap without.", "The ground state's values with spin–orbit coupling are our DFT code's without it, plus the changes that VASP finds in r²SCAN, since our DFT code can't add it with our PAW files that hold 4f electrons in the core."], "caution": "Some of these results are doubtful; see the notes after them.", "values": {"host_band_gap_eV": 4.27, "stable_charges": [1, 0], "further_charges_may_be_stable": true, "transition_levels": [{"charges": "+1/0", "above_valence_band_eV": null, "below_conduction_band_eV": null}]}, "structure": {"origin_choice": 2, "cell": {"a": 3.85, "c": 9.156}, "sites": [["Tm", "2c", 0.25, 0.25, 0.1155], ["O", "2a", 0.75, 0.25, 0], ["I", "2c", 0.25, 0.25, 0.6786]], "relaxed_in": "r²SCAN+rVV10", "starting_structure": "a measured one from the Crystallography Open Database"}, "ground_state": {"method": "r²SCAN+rVV10", "program": "our DFT code", "energy_above_hull_meV_per_atom": 0, "magnetic_order_without_4f_moments": "none"}, "notes_on_the_results": {"notes": ["VASP then ran HSE06 on three of the defect's structures and on the perfect cell, with the atoms held. Those are the states that were stable in r²SCAN or might become so, and the hybrid hasn't tested any other charge. The valence-band top is the perfect cell's highest level, moved by r²SCAN's step from its k-point to the true top, and the gap of 4.3 eV is HSE06's by our DFT code. These values leave out spin–orbit coupling, which narrows the ground state's gap by 0.22 eV. The 4f electrons of Tm are held in the core, so any band edge, level or trapping that they would bring is left out.", "As the Fermi level rises through the gap, the defect's charge goes from +1 to 0. (+1/0) isn't settled: at a charge of 0, no state was found that holds its electron, but with a calculated band mass of 5.1 free-electron masses that would be bound too tightly for a hydrogen-like model. It isn't known whether the defect can turn negative.", "Counting from the valence-band top, the study from r²SCAN+rVV10's energies, in the same gap, has (+1/0) not settled.", "At a charge of +1, it has 4 Tm at 2.32 Å and 4 O at 2.67 Å, where O had 4 Tm at 2.20 Å and 4 O at 2.72 Å.", "In HSE06 some of the charge is in a band at a charge of 0, so that state is left out.", "At a charge of −1 the extra electrons spread widely from each of the search's usual starting structures that settled in PBEsol, whose conduction band lies too low. So three distorted starting structures were relaxed again at a k-point where that band lies 0.36 eV higher. The lowest structure that kept those electrons localised was relaxed in r²SCAN+rVV10 at the usual k-point, and kept them there too.", "These further numbers aren't settled. A state at a charge of 0 isn't counted, since some of the charge is in a band. If it is counted, then by HSE06's own states, at +1, 0 and −1, (+1/0) lies 0.19 eV below the conduction-band bottom. The energy of so spread an electron depends on the cell. At its one k-point, the perfect crystal's lowest empty level lies 0.14 eV above the conduction-band bottom, and the electron gains up to 0.12 eV by exchange with itself.", "HSE06 often makes so wide a gap too narrow, by a few tenths of an eV or, in the widest, by over 2 eV, so levels may lie further from one edge or both than is given, and one just inside the true gap may be missed.", "The remaining notes are on the crystal's structure and ground state.", "Learned potentials relaxed some other structures of this formula and put them higher, and DFT didn't calculate them, so one may still be lower.", "The ground state's band edges weren't searched for again with spin–orbit coupling, so its gap with that may be too wide."], "on_the_method": {"known_error": "Twenty donors' levels were 0.13 eV from measured ones on average, but the eight deeper than 0.1 eV were 0.3 off and the worst 1.2."}}, "run_times": {"this_property": ["Our DFT code, r²SCAN single point, 2 runs (6 atoms): 8 s (294 k-points) and 10 s (72 k-points) on 4 vCPUs (Intel Xeon).", "Our DFT code, r²SCAN single point with band energies, 3 runs (6 atoms): from 6 s (72 k-points, bands at 13 k-points) to 8 s (72 k-points, bands at 65 k-points) on 4 vCPUs (Intel Xeon), summing to 20 s.", "Our DFT code, HSE06 single point with band energies (6 atoms, 36 k-points, bands at 1 k-point): 10 s on 16 vCPUs (AMD EPYC).", "Our DFT code, r²SCAN DFPT Γ-point phonons, permittivity and Born charges with their ground state (6 atoms, 72 k-points, 480-point k-mesh for the field's response in a reduced basis, 1,536-point k-mesh for the sum of the electric susceptibility): 11 min on 4 vCPUs (Intel Xeon).", "pydefect, finite-size charge corrections, 12 runs: 1 to 3 s each on 4 vCPUs, summing to 25 s.", "Its runs, timed or not, include those on the perfect crystal, and the semilocal search for the defect's structures."]}}